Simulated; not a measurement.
{"formula": "C17H9Cl2NO3Pb", "space_group": "P-1", "property": "spin–orbit splittings at the band edges", "method": {"name": "r²SCAN with spin–orbit coupling", "program": "dft", "known_error": "In our tests on 11 semiconductors with no atom heavier than tellurium, r²SCAN's split-off energies were typically 5% under the measured ones (in Carrier and Wei, arXiv:cond-mat/0403409), while its gaps are usually too narrow, and its spin splittings have had only one test against measurement (Sakano et al., arXiv:1205.3005)."}, "notes": ["The bands, and so the gap, were made self-consistent with spin–orbit coupling, with no atom moved.", "The crystal has an inversion, which with time reversal keeps every level twofold, so no band's spins are split.", "Coordinates of k are in the reciprocal axes of the conventional cell."], "caution": "The crystal's structure or ground state is in some doubt; see the notes after the results.", "structure": {"cell": {"a": 7.074, "b": 10.049, "c": 11.216, "alpha": 102.84, "beta": 102.18, "gamma": 99.56}, "sites": [["N", "2i", 0.2392, 0.3054, 0.1707], ["H", "2i", 0.036, 0.9217, 0.6254], ["H", "2i", 0.1442, 0.7814, 0.2194], ["H", "2i", 0.1736, 0.5789, 0.0543], ["H", "2i", 0.203, 0.3301, -0.009], ["H", "2i", 0.2575, 0.6203, 0.7247], ["H", "2i", 0.3249, 0.4749, 0.8657], ["H", "2i", 0.302, 0.9764, 0.6584], ["H", "2i", 0.3562, 0.1459, 0.5562], ["H", "2i", 0.3699, 0.2336, 0.7869], ["Pb", "2i", 0.3143, 0.0647, 0.1029], ["C", "2i", 0.1684, 0.7193, 0.2864], ["C", "2i", 0.1732, 0.7682, 0.4102], ["C", "2i", 0.1691, 0.8992, 0.5988], ["C", "2i", 0.188, 0.5181, 0.123], ["C", "2i", 0.1909, 0.5797, 0.2482], ["C", "2i", 0.2088, 0.3816, 0.088], ["C", "2i", 0.1998, 0.6875, 0.4985], ["C", "2i", 0.2208, 0.4981, 0.3371], ["C", "2i", 0.2282, 0.5526, 0.4677], ["C", "2i", 0.2482, 0.362, 0.2922], ["C", "2i", 0.2646, 0.4681, 0.556], ["C", "2i", 0.2762, 0.5165, 0.6854], ["C", "2i", 0.2957, 0.3322, 0.5118], ["C", "2i", 0.2973, 0.2769, 0.3806], ["C", "2i", 0.3137, 0.4323, 0.7661], ["C", "2i", 0.3321, 0.2485, 0.5951], ["C", "2i", 0.3399, 0.2971, 0.7216], ["O", "2i", 0.1518, 0.8954, 0.4688], ["O", "2i", 0.191, 0.7631, 0.6115], ["O", "2i", 0.3422, 0.1629, 0.3445], ["Cl", "2i", 0.0777, 0.0515, 0.8713], ["Cl", "2i", 0.3844, 0.7798, 0.9749]], "relaxed_in": "r²SCAN+rVV10", "starting_structure": "a measured one from the Crystallography Open Database"}, "values": {"r²SCAN_gap_without_the_coupling_eV": 1.75, "r²SCAN_gap_with_the_coupling_eV": 1.74, "valence_top_at": "near k = (0, 0.42, 0.04)", "conduction_bottom_at": "zone-boundary point k = (0, 0.5, −0.5)", "valence_spin_splitting_meV": 0, "valence_spin_splitting_coefficient_α_eV_Å": 0, "conduction_spin_splitting_meV": 0, "conduction_spin_splitting_coefficient_α_eV_Å": 0}, "ground_state": {"method": "r²SCAN+rVV10", "program": "dft", "energy_above_hull_meV_per_atom": 242, "magnetic_order": "none"}, "notes_on_the_results": {"notes": ["Without the coupling, neither edge is a threefold level that lies clear of the other bands, so no split-off energy is given.", "The remaining notes are on the crystal's structure and ground state.", "Its volume ends 5% smaller than in the measured structure from which it began. The calculation leaves out thermal and zero-point expansion.", "Spin–orbit coupling narrows the gap in r²SCAN+rVV10 little, if at all. In our tests on such compounds of Pb, Bi or Po, that gap was typically 20 to 30% narrower than HSE06's, which may itself be too wide."]}, "run_times": {"this_property": ["r²SCAN single point, 2 runs (66 atoms): 13 s (18 k-points) and 27 s (60 k-points) on 16 vCPUs (AMD EPYC).", "r²SCAN single point with band energies, 2 runs (66 atoms, 18 k-points): 30 s (bands at 37 k-points) and 2.2 min (bands at 86 k-points) on 16 vCPUs.", "r²SCAN+SOC single point with band energies (66 atoms, 18 k-points, with a search for the band edges over many further k-points): 44 s on 16 vCPUs (AMD EPYC).", "Together these used 66 vCPU-minutes."]}}